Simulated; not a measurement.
{"formula": "BaFeN2", "space_group": "Cmce", "property": "magnetic ordering temperature, exchange couplings and magnons", "method": {"name": "r²SCAN linear response, with a classical Monte Carlo", "program": "The DFT code and UppASD 6.0.2"}, "notes": ["The spins are turned slightly, with all the electrons free to relax, and the energy is mapped on E = −Σ J e·e over pairs of unit vectors, so a positive J favours parallel spins.", "The model leaves out anisotropy, which can hold a collinear order against a small gain.", "The Curie–Weiss temperature is much rougher than an ordering temperature, and can have the wrong sign where couplings compete.", "A coupling's neighbours are the number of such pairs that an atom of its first site has, on average.", "With the same couplings, quantum spins S would have mean-field and Curie–Weiss temperatures (S + 1)/S times as large as these classical ones.", "The remaining notes are on the crystal's structure and ground state.", "r²SCAN can choose the wrong magnetic order, or give one to a crystal that really has none."], "caution": "Some of these results are doubtful; see the notes after them.", "values": {"neel_temperature_K": null, "mean_field_temperature_K": null, "curie_weiss_temperature_K": -222, "model_keeps_the_order": false, "magnon_bandwidth_meV": null, "mean_spins_with_what_they_induce_μB": {"Fe": 2.14}, "chief_couplings": [{"pair": "Fe–Fe", "distance_Å": 2.38, "neighbours": 1, "spins": "parallel", "J_meV": -25.3}, {"pair": "Fe–Fe", "distance_Å": 3.39, "neighbours": 2, "spins": "opposed", "J_meV": -25.3}, {"pair": "Fe–Fe", "distance_Å": 4.95, "neighbours": 2, "spins": "opposed", "J_meV": -13.4}, {"pair": "Fe–Fe", "distance_Å": 4.95, "neighbours": 2, "spins": "opposed", "J_meV": 0.5}, {"pair": "Fe–Fe", "distance_Å": 5.74, "neighbours": 1, "spins": "parallel", "J_meV": 4.9}, {"pair": "Fe–Fe", "distance_Å": 5.78, "neighbours": 2, "spins": "parallel", "J_meV": 4.1}, {"pair": "Fe–Fe", "distance_Å": 6.26, "neighbours": 2, "spins": "parallel", "J_meV": 3.1}, {"pair": "Fe–Fe", "distance_Å": 7.7, "neighbours": 1, "spins": "parallel", "J_meV": 1.2}, {"pair": "Fe–Fe", "distance_Å": 7.7, "neighbours": 2, "spins": "parallel", "J_meV": -0.4}, {"pair": "Fe–Fe", "distance_Å": 7.7, "neighbours": 1, "spins": "parallel", "J_meV": 0.1}]}, "structure": {"cell": {"a": 5.784, "b": 11.34, "c": 7.709}, "sites": [["Ba", "8f", 0, 0.1609, 0.0619], ["Fe", "8f", 0, 0.0508, 0.6353], ["N", "8e", 0.25, 0.4002, 0.25], ["N", "8f", 0, 0.1092, 0.4111]], "relaxed_in": "r²SCAN", "starting_structure": "a calculated one, made by putting other elements into a structure from the Materials Project or the Crystallography Open Database and relaxing it with the learned potential PET-OMat"}, "ground_state": {"method": "r²SCAN", "program": "dft", "energy_above_hull_meV_per_atom": 0, "magnetic_order": "antiferromagnetic"}, "notes_on_the_results": {"notes": ["The state that began with all its spins parallel has moments of quite other sizes, and lies 163 meV per spin above this order in r²SCAN, which is far more than in the model. So its spins don't follow the model, and none of these values can be relied on.", "These values belong to the calculated collinear order, which may well not be the real one, and another order would have others. With no atom moved, an order that alternates from cell to cell lies 1.7 meV per Fe lower than the order that the search found.", "In this calculation it is an insulator, with a gap of 0.52 eV. That is judged on a k-mesh, between whose points so narrow a gap may close.", "All of one atom's couplings add up to: Fe +71.9 meV. In such a sum each counts as positive where it favours this order. The model fades them out between 7 and 14 Å, and each sum is of the faded ones, though the chief couplings are given whole. Pairs that the crystal's symmetry relates have different couplings in this order, which no Heisenberg model on a rigid lattice would give. The couplings are therefore averaged, and then add up to: Fe +71.9 meV. In the model, parallel spins lie 79 meV per spin above this order, with the structure held.", "Cooled in UppASD, the model ends in another collinear order, 1.7 meV per spin below this order. That gain is 4.5% of the cooled state's energy. In that state the Fe–Fe pairs at 5.94 Å that are opposed in this order have a mean cosine of +1.00, and the Fe–Fe pairs at 7.70 Å that are parallel in this order have a mean cosine of 0.00. That is for the averaged couplings. With those that were calculated, a small turn lowers this order's energy.", "In a classical Monte Carlo (UppASD) the cooled state orders at 150 K, against 291 K in mean field. Since that state isn't the collinear order that was calculated, neither of its temperatures is given as a value. In one direction its order has next to no stiffness, since its layers or chains are hardly coupled or since couplings cancel, and a lone layer or chain of such spins never quite orders. So the Monte Carlo's figure is only an estimate: the temperature at which the order spreads across the finite sample that was simulated, or across one of its layers. Whether and where the real crystal orders would depend on its anisotropy and on quantum fluctuations, which are left out.", "The response is on a k-mesh of 180 points, with a smearing of 0.05 eV.", "For Cr, Mn, Fe and Ni, r²SCAN's couplings are usually too strong (judging by Alaei et al., arXiv:2504.15764). Classical spins order too low, which partly hides that in the temperature.", "The remaining notes are on the crystal's structure and ground state.", "Learned potentials relaxed some other structures of this formula and put them higher, and DFT didn't calculate them, so one may still be lower.", "In its magnetic order, a distortion shifts atoms by up to 0.06 Å, which is averaged out in the structure that is given.", "Without a U, the gap in r²SCAN of a compound with moments on an open d shell can be several times too narrow."]}, "run_times": {"this_property": ["r²SCAN single point (16 atoms, 72 k-points, spin-polarised, light settings): 10 s on 16 vCPUs (AMD EPYC).", "r²SCAN single point with exchange couplings (16 atoms, 180 k-points, spin-polarised): 3.1 min on 16 vCPUs (Intel Xeon).", "UppASD, classical Heisenberg Monte Carlo temperature scan with the model's ground state (4 spins and 380 couplings per cell, supercells of some thousands of spins): 3.4 min on 2 vCPUs (AMD EPYC).", "Together these used 58 vCPU-minutes."]}}